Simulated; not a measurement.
{"formula": "CuNO3", "space_group": "R-3c", "property": "spin–orbit splittings at the band edges", "method": {"name": "r²SCAN with spin–orbit coupling", "program": "dft", "known_error": "In our tests on 11 semiconductors with no atom heavier than tellurium, r²SCAN's split-off energies were typically 5% under the measured ones (in Carrier and Wei, arXiv:cond-mat/0403409), while its gaps are usually too narrow, and its spin splittings have had only one test against measurement (Sakano et al., arXiv:1205.3005)."}, "notes": ["The bands, and so the gap, were made self-consistent with spin–orbit coupling, with no atom moved.", "The crystal has an inversion, which with time reversal keeps every level twofold, so no band's spins are split.", "Coordinates of k are in the reciprocal axes of the conventional cell.", "The remaining notes are on the crystal's structure and ground state.", "r²SCAN binds monovalent Cu in oxides too weakly against divalent Cu and the metal, by about 0.1 eV for each Cu atom in our test against measurement. So it makes Cu₂O unstable against CuO and Cu, though the real one is stable.", "r²SCAN puts Cu's and Ag's filled d levels too high, so such a compound's gap is typically 0.8 to 1.5 eV too narrow, and can close."], "structure": {"cell": {"a": 4.684, "c": 15.66}, "sites": [["Cu", "6b", 0, 0, 0], ["N", "6a", 0, 0, 0.25], ["O", "18e", 0.2713, 0, 0.25]], "relaxed_in": "r²SCAN", "starting_structure": "a calculated one from the Open Quantum Materials Database"}, "values": {"r²SCAN_gap_without_the_coupling_eV": 0.49, "r²SCAN_gap_with_the_coupling_eV": 0.47, "valence_top_at": "Γ", "conduction_bottom_at": "near k = (0, 0, 1.37)", "valence_spin_splitting_meV": 0, "valence_spin_splitting_coefficient_α_eV_Å": 0, "conduction_spin_splitting_meV": 0, "conduction_spin_splitting_coefficient_α_eV_Å": 0}, "ground_state": {"method": "r²SCAN", "program": "dft", "energy_above_hull_meV_per_atom": 164, "magnetic_order": "none"}, "notes_on_the_results": {"notes": ["Without the coupling, neither edge is a threefold level that lies clear of the other bands, so no split-off energy is given."]}, "run_times": {"this_property": ["r²SCAN+SOC single point with band energies (10 atoms, 196 k-points, with a search for the band edges over many further k-points): 8 s on 16 vCPUs (AMD EPYC)."]}}